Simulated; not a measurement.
{"formula": "Cr2GaC", "space_group": "R-3m", "property": "electric field gradients and quadrupole couplings", "method": {"name": "r²SCAN", "program": "dft", "known_error": "In our tests on 74 crystals, none a known magnet or with a U, 83 quadrupole couplings lay typically 10% from the measured ones, but small ones can be far off, and in four salts with nearly degenerate d orbitals Fe's Mössbauer splittings were mostly 1.6 to 3 times too large."}, "notes": ["The gradients are for atoms at rest. Vzz is the tensor's principal value of largest size. A coupling is the size of eQVzz/h, for the isotope's tabulated quadrupole moment Q (Stone, IAEA, INDC(NDS)-0833, 2021).", "The gradients are those of the magnetic state, whose order, uneven filling of the orbitals or slight distortion can give a site a gradient or an asymmetry that the structure's symmetry forbids. Where it makes a site's atoms differ, the largest is given. An NQR line leaves out the hyperfine field of that order, which would split it.", "The remaining notes are on the crystal's structure and ground state.", "r²SCAN puts the magnetic metals Cr, Fe and Co too low in energy beside many of their compounds, so one that has been made can seem unstable, most of all where that element is among its competing phases.", "r²SCAN can give a metal moments that are too large, or that the real one lacks, and can choose the wrong order."], "caution": "Some of these results are doubtful; see the notes after them.", "values": {"sites": {"Cr": {"Vzz_1e21_V_per_m2": 1.41, "asymmetry": 0.0, "isotope": "53Cr", "quadrupole_coupling_size_MHz": 5.13, "highest_NQR_line_MHz": 2.56}, "Ga": {"Vzz_1e21_V_per_m2": -15.1, "asymmetry": 0.0, "Vzz_axis": "along c", "isotope": "69Ga", "quadrupole_coupling_size_MHz": 62.5, "highest_NQR_line_MHz": 31.3}, "C": {"Vzz_1e21_V_per_m2": 0.07, "asymmetry": 0.0}}}, "structure": {"cell": {"a": 2.957, "c": 18.862}, "sites": [["Cr", "6c", 0, 0, 0.2223], ["Ga", "3a", 0, 0, 0], ["C", "3b", 0, 0, 0.5]], "relaxed_in": "r²SCAN", "starting_structure": "a calculated one from the Alexandria database"}, "ground_state": {"method": "r²SCAN", "program": "dft", "energy_above_hull_meV_per_atom": 21, "magnetic_order": "antiferromagnetic"}, "notes_on_the_results": {"notes": ["By Löwdin's projections, Ga's p orbital along the axis of Vzz holds 1.02 electrons, and the two across it 0.62 each on average. These counts move charge from anions to cations, so they compare only between sites with like neighbours, and to about 0.03 electron. In our tests such counts followed large changes of a gradient, but not always those of about 10%.", "At Cr and C, a coarser mesh of k-points may change the gradient by up to a quarter, or by 0.04 × 10²¹ V/m² where it is small.", "The remaining notes are on the crystal's structure and ground state.", "The crystal lies 21 meV per atom above another structure of this formula, one from the Materials Project in space group P6_3/mmc."]}, "run_times": {"this_property": ["r²SCAN single point with electric field gradients, 2 runs (8 atoms, spin-polarised): 36 s (1,936 k-points) and 37 s (5,292 k-points) on 16 vCPUs (AMD EPYC).", "r²SCAN single point (8 atoms, 1,323 k-points, spin-polarised): 12 s on 16 vCPUs (AMD EPYC).", "Together these used 23 vCPU-minutes."]}}